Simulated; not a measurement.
{"formula": "YPt2Cu3", "space_group": "Imm2", "property": "plasma frequency and Fermi velocity", "method": {"name": "r²SCAN", "program": "The DFT code and BoltzTraP2 26.3.1", "known_error": "In our tests on 28 metals, its plasma frequencies missed the measured ones by 13% in the median and were mostly too high, most of all in the magnets Fe and FeSn, at 1.7 and 2.6 times the measured."}, "notes": ["BoltzTraP2 interpolated the bands from 330 irreducible k-points. The sums over the Fermi surface are at 300 K, without spin–orbit coupling. The plasma frequency is Drude's, unscreened. All electrons are taken to have one mean free path λ, which isn't calculated. Correlations that make electrons heavier are left out."], "structure": {"cell": {"a": 4.815, "b": 5.457, "c": 7.215}, "sites": [["Y", "2a", 0, 0, 0], ["Pt", "4d", 0, 0.2472, 0.3597], ["Cu", "2b", 0, 0.5, 0.7816], ["Cu", "4c", 0.2498, 0, 0.6092]], "relaxed_in": "r²SCAN", "starting_structure": "a calculated one, made by putting other elements into a structure from the Materials Project or the Crystallography Open Database and relaxing it with the learned potential PET-OMat"}, "values": {"plasma_frequency_eV": 3.7, "rms_fermi_velocity_1e5_m_per_s": 6.19, "resistivity_times_mean_free_path_1e-16_ohm_m2": 22.7, "lowest_plasma_frequency_eV": 3.05, "highest_plasma_frequency_eV": 4.19, "resistivity_times_mean_free_path_along_best_axis_1e-16_ohm_m2": 18.2, "resistivity_times_mean_free_path_along_worst_axis_1e-16_ohm_m2": 32.1}, "ground_state": {"method": "r²SCAN", "program": "dft", "energy_above_hull_meV_per_atom": 21, "magnetic_order": "none"}, "notes_on_the_results": {"notes": ["The plasma frequency is 4.19 eV along a, 3.77 along c and 3.05 along b, with a root mean square of 3.70. On their own k-mesh, these sums have 0.22 states per eV and atom at the Fermi level.", "The resistivity times λ is 18.2 × 10⁻¹⁶ Ω m² along a, 21.8 along c and 32.1 along b, with a harmonic mean of 22.7."]}, "run_times": {"this_property": ["r²SCAN single point with band energies, 2 runs (6 atoms, 8×8×8 k-mesh): 28 s (bands at 140 k-points) and 41 s (bands at 320 k-points) on 4 vCPUs (AMD EPYC).", "r²SCAN single point with band energies (6 atoms, 8×8×8 k-mesh, bands at 330 k-points): 19 s on 16 vCPUs (AMD EPYC).", "BoltzTraP2, band interpolation and Boltzmann transport, 2 runs (6 atoms, 5 bands): 5 s (140 irreducible k-points) and 6 s (330 irreducible k-points) on 4 vCPUs (AMD EPYC).", "Together these used 10 vCPU-minutes."]}}